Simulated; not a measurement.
{"formula": "KPuSn2F8", "space_group": "P-1", "property": "electric field gradients and quadrupole couplings", "method": {"name": "r²SCAN+U (U = 1 eV on Pu)", "program": "dft", "known_error": "In our tests on 74 crystals, none a known magnet or with a U, 83 quadrupole couplings lay typically 10% from the measured ones, but small ones can be far off, and in four salts with nearly degenerate d orbitals Fe's Mössbauer splittings were mostly 1.6 to 3 times too large."}, "notes": ["The gradients are for atoms at rest. Vzz is the tensor's principal value of largest size. A coupling is the size of eQVzz/h, for the isotope's tabulated quadrupole moment Q (Stone, IAEA, INDC(NDS)-0833, 2021). A site's number counts its element's sites in the structure's order.", "Spin–orbit coupling is left out, which can move the gradients at and beside Pu and Sn. In our tests it moved some heavy elements' by next to nothing, and Bi's in Bi₂Se₃ by over half.", "The gradients are those of the magnetic state, whose order, uneven filling of the orbitals or slight distortion can give a site a gradient or an asymmetry that the structure's symmetry forbids. Where it makes a site's atoms differ, the largest is given. An NQR line leaves out the hyperfine field of that order, which would split it.", "The remaining notes are on the crystal's structure and ground state.", "With spin–orbit coupling a gap in r²SCAN+U is usually too narrow, so it needn't be nearer the real one than the gap without.", "r²SCAN+U can choose the wrong magnetic order, or give one to a crystal that really has none."], "caution": "Some of these results are doubtful; see the notes after them.", "structure": {"cell": {"a": 4.253, "b": 6.18, "c": 8.236, "alpha": 85.92, "beta": 89.67, "gamma": 90.09}, "sites": [["K", "1a", 0, 0, 0], ["Pu", "1b", 0, 0, 0.5], ["Sn", "2i", 0.4958, 0.4632, 0.2462], ["F", "2i", 0.0041, 0.3017, 0.2765], ["F", "2i", 0.0043, 0.7973, 0.2882], ["F", "2i", 0.4979, 0.7329, 0.9452], ["F", "2i", 0.4987, 0.8172, 0.5714]], "relaxed_in": "r²SCAN+U (U = 1 eV on Pu)", "starting_structure": "a calculated one from the Alexandria database"}, "values": {"sites": {"K": {"Vzz_1e21_V_per_m2": -1.46, "asymmetry": 0.44, "Vzz_axis": "towards a neighbouring F", "isotope": "39K", "quadrupole_coupling_size_MHz": 2.13, "highest_NQR_line_MHz": 1.1}, "Pu": {"Vzz_1e21_V_per_m2": null}, "Sn": {"Vzz_1e21_V_per_m2": -22.0, "asymmetry": 0.21}, "F1": {"Vzz_1e21_V_per_m2": -3.95, "asymmetry": 0.64}, "F2": {"Vzz_1e21_V_per_m2": 2.27, "asymmetry": 0.17}, "F3": {"Vzz_1e21_V_per_m2": 7.09, "asymmetry": 0.16}, "F4": {"Vzz_1e21_V_per_m2": 3.29, "asymmetry": 0.93}}}, "ground_state": {"method": "r²SCAN+U", "program": "dft", "energy_above_hull_meV_per_atom": 74, "magnetic_order": "ferromagnetic", "kind_of_order_is_decided_in_this_method": false}, "notes_on_the_results": {"notes": ["In 10²¹ V/m², Vzz comes out as −46.7 (asymmetry 0.27) at Pu. That isn't given as a value, since the f shell may be partly filled, and this calculation can't be relied on for which of its orbitals are filled.", "Where the asymmetry is near 1, Vzz's sign and axis say little.", "The remaining notes are on the crystal's structure and ground state.", "The crystal's relaxation moved far from the starting structure.", "The crystal's structure is within 0.1 Å of space group P2/m.", "The ground state's moments on plutonium are the spins alone, without the orbital moments that spin–orbit coupling brings. The real moments on plutonium, and their order, may be quite different, or they may vanish.", "The magnetic order is undecided, since the lowest states are too close to rank with confidence.", "The gap depends on the order: in r²SCAN+U and on the same k-points, another state, with opposed spins and no net moment, has a gap that is 0.07 eV wider.", "The electrons with a U may settle in several states, and this is the lowest that a search found in this cell."]}, "run_times": {"this_property": ["r²SCAN+U single point with electric field gradients (12 atoms, 180 k-points, spin-polarised): 38 s on 16 vCPUs (Intel Xeon)."]}}